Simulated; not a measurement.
{"formula": "MgAtBr", "space_group": "C2/m", "property": "band gap", "method": {"name": "HSE06, without phonons or spin–orbit coupling, but for the values that name the coupling", "program": "dft", "known_error": "We have no test against measurement on compounds of At, and in our tests on ten ionic halides to which it gave 4 to 6 eV, HSE06 was 1.1 to 2.6 eV narrower than the measured band gap."}, "notes": ["The change that spin–orbit coupling makes to the gap is from HSE06 made self-consistent with it.", "Coordinates of k are in the reciprocal axes of the conventional cell.", "The remaining notes are on the crystal's structure and ground state.", "Nearly all the compounds of At from which the hull is built are copies of like elements' compounds, so a missing competing phase is likelier than usual.", "Spin–orbit coupling, left out unless a result names it, is strong in At. In our r²SCAN tests it raised four astatides' formation energies by 0.2 eV per At atom, lowered KAtF₄'s by as much, and narrowed the astatides' gaps by up to 0.9 eV."], "structure": {"cell": {"a": 14.638, "b": 4.096, "c": 6.951, "beta": 112.12}, "sites": [["Mg", "4i", 0.2504, 0, 0.2601], ["At", "4i", 0.1156, 0, 0.8123], ["Br", "4i", 0.3547, 0, 0.6687]], "relaxed_in": "r²SCAN+rVV10", "starting_structure": "a guess, made by putting other elements into another crystal's structure, with its cell estimated from like compounds, by learned potentials and a fit to DFT's volumes"}, "values": {"band_gap_eV": 3.49, "gap_type": "indirect", "valence_top_at": "zone-boundary point k = (1, 0, 0)", "conduction_bottom_at": "Γ", "least_direct_gap_eV": 3.55, "least_direct_gap_at": "Γ", "band_gap_with_spin_orbit_eV": 2.78, "gap_type_with_spin_orbit": "direct, or nearly so", "least_direct_gap_with_spin_orbit_eV": 2.78}, "ground_state": {"method": "r²SCAN+rVV10", "program": "dft", "energy_above_hull_meV_per_atom": 18, "band_gap_eV": 3.24, "band_gap_with_spin_orbit_eV": 2.6, "magnetic_order": "none"}, "run_times": {"this_property": ["HSE06 single point with band energies, 2 runs (6 atoms): 10 s (36 k-points, bands at 2 k-points) and 12 s (30 k-points, bands at 1 k-point) on 16 vCPUs (AMD EPYC).", "HSE06+SOC single point with band energies (6 atoms, 30 k-points, bands at 1 k-point): 1.8 min on 16 vCPUs (AMD EPYC).", "Together these used 34 vCPU-minutes."]}}